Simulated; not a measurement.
{"formula": "K3Zn2IrO6", "space_group": "C2/m", "property": "band gap", "method": {"name": "HSE06, without phonons or spin–orbit coupling", "program": "dft", "known_error": "In our one test on a magnet of a 4d or 5d metal HSE06's gap was about 2 eV wider than the measured one, and in 44 magnetic insulators of 3d metals it missed by 0.7 eV on average."}, "notes": ["Whether the gap is direct is judged in the zone of the magnetic cell, which is twice as large as the crystal's primitive cell and folds its bands.", "HSE06 with spin–orbit coupling isn't set up here for magnets.", "Spin–orbit coupling, which is left out, may change this gap.", "An atomic sphere holds only a third to three quarters of a 4d or 5d ion's spin.", "The remaining notes are on the crystal's structure and ground state.", "The ground state's two gaps alone don't show whether spin–orbit coupling has inverted the bands.", "Without a U, r²SCAN can turn an insulating oxide or halide with moments into a metal.", "The magnetic orders were compared without spin–orbit coupling, which is strong on Ir, and can change which is lowest.", "r²SCAN can give a metal moments that are too large, or that the real one lacks, and can choose the wrong order."], "caution": "Some of these results are doubtful; see the notes after them.", "values": {"band_gap_eV": 1.04, "gap_type": "indirect, but nearly direct", "least_direct_gap_eV": 1.06, "band_gap_with_spin_orbit_eV": null, "sizes_of_the_largest_moments_within_atomic_spheres_μB": {"Ir": 0.96, "O": 0.12}}, "structure": {"cell": {"a": 5.486, "b": 9.52, "c": 6.161, "beta": 107.1}, "sites": [["K", "2a", 0, 0, 0], ["K", "4g", 0, 0.3272, 0], ["Zn", "4h", 0, 0.166, 0.5], ["Ir", "2d", 0, 0.5, 0.5], ["O", "4i", 0.2494, 0, 0.6789], ["O", "8j", 0.2148, 0.3449, 0.6746]], "relaxed_in": "r²SCAN", "starting_structure": "a guess, made by putting other elements into a structure that a learned potential had relaxed, and scaling its cell"}, "ground_state": {"method": "r²SCAN", "program": "dft", "energy_above_hull_meV_per_atom": 74, "band_gap_eV": 0.0, "band_gap_with_spin_orbit_eV": 0.08, "magnetic_order": "antiferromagnetic", "kind_of_order_is_decided_in_this_method": false}, "notes_on_the_results": {"notes": ["HSE06's state is the lower of two that were found with the d or f orbitals filled differently, by 2 meV per atom.", "HSE06 can hold up moments and open a false gap in a compound of a 4d or 5d metal that is really a metal, as many ruthenates and molybdates are.", "The structure was relaxed as a metal's, since r²SCAN leaves it no gap.", "The remaining notes are on the crystal's structure and ground state.", "The magnetic order is undecided, since the lowest states are too close to rank with confidence.", "By the formula's charges, its Ir has four 5d electrons, and in an octahedron spin–orbit coupling usually leaves such an ion with no moment (J = 0). So the real crystal may well have no moments on Ir, and no order of them. In our tests K₂OsBr₆ and Ba₂YIrO₆ kept their moments even with the coupling, though both are really non-magnetic (Warzanowski et al., doi:10.1103/PhysRevB.108.125120, 2023; and Hammerath et al., arXiv:1707.06027, 2017)."]}, "run_times": {"this_property": ["HSE06 single point with band energies, 3 runs (24 atoms, 50 k-points, bands at 16 k-points, spin-polarised): 2.5 to 5.5 min each on 16 vCPUs (Intel Xeon), summing to 11 min.", "PBEsol+U single point, 6 runs (24 atoms, 12 k-points, spin-polarised): 20 to 28 s each on 4 vCPUs (Intel Xeon), summing to 2.5 min.", "PBEsol+U search for the lowest filling of the orbitals (24 atoms, 12 k-points, spin-polarised, light settings): 9.3 min on 4 vCPUs (Intel Xeon).", "Together these used 3.8 vCPU-hours."]}}